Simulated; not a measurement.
{"formula": "Al2O3", "space_group": "C2/m", "property": "point defect", "of": {"defect": "interstitial O"}, "method": {"name": "r²SCAN supercell at one k-point, searched from several starting structures in PBEsol, corrected for its size, and set against HSE06's band edges, with the energies of the states that are stable or nearly so from a larger supercell of 190 atoms", "program": "VASP 6.6.1, with our DFT code for the band edges and the permittivity, and pydefect 0.10.1 for the correction", "known_error": "This sort of defect wasn't checked systematically, but donors' levels deeper than 0.1 eV were 0.4 eV from measured ones on average, and anion vacancies' 0.6 eV; formation energies were 0.5 eV off for Schottky and Frenkel pairs, nearly all in halides, and a like calculation of neutral oxygen vacancies was 0.8 eV off; those tests had no larger supercell."}, "notes": ["Charges from 0 to −2 were calculated, in a supercell of 100 atoms whose images lie 10.2 Å apart. There, at one mean-value k-point, away from Γ, VASP relaxed 23 defect structures with PBEsol, and then, with r²SCAN, the best at each charge that the defect held. A relaxation stops, often at its first step in the second functional, once it is predicted to gain under 4 meV more in the first or 8 meV in the second, and that gain is counted. One that runs out of steps may have up to 50 meV left. The size correction (after Kumagai and Oba) uses a static permittivity of 8.0 to 8.5 by axis.", "The remaining notes are on the crystal's structure and ground state.", "A real form can lie above another if it is made at high pressure or temperature. DFT can also misrank two forms, as r²SCAN puts rutile above anatase, and hcp Co above bcc.", "The gap in r²SCAN is typically 20 to 30% too narrow, by our tests."], "caution": "Some of these results are doubtful; see the notes after them.", "structure": {"cell": {"a": 11.809, "b": 2.91, "c": 5.62, "beta": 104.05}, "sites": [["Al", "4i", 0.0904, 0, 0.2957], ["Al", "4i", 0.342, 0, 0.1828], ["O", "4i", 0.1606, 0, 0.6089], ["O", "4i", 0.1735, 0, 0.067], ["O", "4i", 0.4952, 0, 0.7573]], "relaxed_in": "r²SCAN", "starting_structure": "a measured one from the Crystallography Open Database"}, "values": {"host_band_gap_eV": 6.56, "stable_charges": [0, -1, -2], "further_charges_may_be_stable": true, "transition_levels": [{"charges": "0/-1", "above_valence_band_eV": 3.19, "below_conduction_band_eV": 3.37}, {"charges": "-1/-2", "above_valence_band_eV": 3.41, "below_conduction_band_eV": 3.15}], "formation_energy_with_fermi_level_at_valence_band_top_eV": {"0": 3.57, "-1": 6.76, "-2": 10.17}, "formation_energy_with_fermi_level_in_mid_gap_eV": 3.48, "growth_for_these_energies": {"favours_the_defect": "most", "chemical_potentials_from_elements_at_0_K_eV": {"O": -1.1}, "in_equilibrium_with": ["O₂ gas at 1000 K and 1 bar"]}, "opposite_growth": {"chemical_potentials_from_elements_at_0_K_eV": {"O": -5.48}, "in_equilibrium_with": ["elemental Al"], "adds_to_formation_energy_eV": 4.38}, "unpaired_electrons": {"0": 0, "-1": 1, "-2": 0}, "capture_of_a_carrier": {"charge_before": 0, "captures": "electron", "zero_phonon_line_eV": 3.37, "relaxation_energy_eV": 3.01, "mean_phonon_energy_meV": 94, "huang_rhys_factor": 31.9, "classical_barrier_to_nonradiative_capture_eV": 0.01, "emission_peak_if_radiative_eV": null, "emission_width_at_300_K_eV": null}}, "ground_state": {"method": "r²SCAN", "program": "our DFT code", "energy_above_hull_meV_per_atom": 21, "magnetic_order": "none"}, "notes_on_the_results": {"notes": ["Aligned by the mean electrostatic potential, HSE06's valence-band top lies 0.91 eV below r²SCAN's, and its conduction-band bottom 0.09 eV above r²SCAN's, whose gap is 5.56 eV with the supercell's settings. Unless it is said below, a deep level stays put while those edges move, so its depth changes by that edge's shift.", "With r²SCAN, VASP also relaxed the states that are stable or nearly so in a larger supercell, of 190 atoms whose images lie 12.9 Å apart, and corrected them likewise. That changed their energies by −0.07 eV at 0, −0.12 eV at −1 and −0.14 eV at −2. The results include those changes, while the structures, the relaxation that follows a capture and any other state's energy are the first cell's. Counting from the valence-band top, the first cell alone gave (0/−1) at 3.24 eV; (−1/−2) at 3.43 eV. A still larger cell might move the formation energy by up to as much again, either way.", "At a charge of −2, it has 3 Al at 1.92 Å and 3 O at 2.26 to 2.32 Å, and one O atom has moved 0.9 Å away from it. At a charge of −1, with one unpaired electron and 58% of the atoms' spin on one O, it has 2 Al at 1.89 Å and 2 O at 2.05 Å. At a charge of 0, it has 1 O at 1.62 Å and 1 Al at 1.91 Å.", "From its element at 0 K, whatever else that would form, it costs 1.10 eV less.", "At a charge of 0 the defect can capture an electron from the conduction-band bottom, which frees 3.37 eV. The atoms then move, by 2.4 amu^½ Å in mass-weighted distance, and give 3.01 eV to phonons, so the emission peaks at 0.37 eV. Of that relaxation, 0.44 eV is the correction for the cell's size, mostly for the ions' polarisation beyond it. The motion and its forces are only those within the cell. By the forces that set off that motion, the phonons' mean energy is 94 meV, and so the Huang–Rhys factor is 32. That makes the band 1.25 eV wide at half its height in the cold, and 1.29 eV at 300 K. The two states' parabolas cross 0.01 eV up, which is the classical barrier to capture without light. Any error in HSE06's gap passes into these energies. Stiff modes rule the phonons' mean energy, so the Huang–Rhys factor is a lower bound. By these energies so much of what the capture frees goes to phonons that it would hardly give light, so its peak and width are only for information. In our tests in GaN, this method's emission peaks were 0.15 to 0.9 eV too low.", "No run was made at a positive charge, since the search stops where PBEsol shows no level of the defect's own for more holes, so such a state isn't ruled out.", "O₂ is taken as no richer than at 1000 K and 1 bar, and all else is at 0 K. With the Fermi level less than 1.48 eV below the conduction-band bottom its energy is below zero, so it would form until it had pushed the Fermi level back.", "The charge −1 is stable by only 0.11 eV, which is within this method's error, so it may not be stable at all. Each charge's spin was chosen at a k-point that splits degenerate levels, and in PBEsol unless another came close there, so a higher one may be the true one. Only its likeliest places were calculated, so a lower one may have been missed. Only the nearest neighbours are listed, so longer bonds may be left out. HSE06 often makes so wide a gap too narrow, by a few tenths of an eV or, in the widest, by over 2 eV, so levels may lie further from one edge or both than is given, and one just inside the true gap may be missed. The edges' error also passes into the formation energies of charged states, and of those with a shallow or localised carrier.", "The remaining notes are on the crystal's structure and ground state.", "The crystal lies 21 meV per atom above another structure of this formula, a measured one (COD 2300448) in space group R-3c."]}, "run_times": {"this_property": ["Our DFT code, r²SCAN single point (10 atoms, 96 k-points): 4 s on 4 vCPUs (AMD EPYC 9R45).", "Our DFT code, HSE06 single point with band energies (10 atoms, 80 k-points, bands at 3 k-points): 26 s on 16 vCPUs (AMD EPYC).", "Our DFT code, r²SCAN single point with band energies (10 atoms, 200 k-points, bands at 4 k-points): 7 s on 4 vCPUs (AMD EPYC).", "Our DFT code, r²SCAN DFPT Γ-point phonons, permittivity and Born charges with their ground state (10 atoms, 96 k-points, further k-points of its own for the field's response): 26 s on 4 vCPUs (Intel Xeon 6975P-C).", "pydefect, finite-size charge corrections, 17 runs: 2 to 3 s each on 4 vCPUs, summing to 35 s.", "Its runs, timed or not, include those on the perfect crystal, and any on an element, but not those behind its hull of competing phases."]}}